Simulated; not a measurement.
{"formula": "KCaF3", "space_group": "Pnma", "property": "lattice thermal conductivity", "of": {"temperature_K": 600}, "method": {"name": "the phonons' Boltzmann equation with three-phonon, four-phonon and isotope scattering, and wave-like tunnelling between branches, on forces from r²SCAN", "program": "The DFT code, phono3py 4.13 and FourPhonon 1.3, with our own scripts for the force constants", "known_error": "In our tests near 300 K, some in PBEsol, crystals that were too anharmonic for this method or had imaginary modes came out at 0.3 to 4 times the measured value."}, "notes": ["The crystal is taken as perfectly ordered, and any mixing of its elements on one kind of site, as in a solid solution, would usually lower the conductivity, and greatly if their masses differ widely.", "An element's sites are numbered in the order in which the structure lists them.", "Wavevectors q are in the reciprocal axes of the conventional cell.", "The remaining notes are on the crystal's structure and ground state.", "The gap of a halide in r²SCAN is typically 25 to 35% too narrow, by our tests."], "caution": "Some of these results are doubtful; see the notes after them.", "values": {"conductivity_W_per_m_K": null}, "structure": {"cell": {"a": 6.227, "b": 8.697, "c": 6.113}, "sites": [["K", "4c", 0.0422, 0.25, 0.4891], ["Ca", "4a", 0, 0, 0], ["F", "4c", 0.4719, 0.25, 0.5831], ["F", "8d", 0.2096, 0.5443, 0.708]], "relaxed_in": "r²SCAN", "starting_structure": "a calculated one from the Materials Project"}, "ground_state": {"method": "r²SCAN", "program": "dft", "energy_above_hull_meV_per_atom": 1, "magnetic_order": "none"}, "notes_on_the_results": {"notes": ["The conductivity isn't settled, since in displacements as large as thermal motion's at 600 K the cubic forces are 34.2% of the harmonic ones, and we trust force constants of the lattice at rest only up to 30%. The fitted force constants give no imaginary phonon.", "Its phonons' widths are on average 32.6% of their frequencies, counting none as over 100%, where we trust this perturbation theory only up to 8%. Without four-phonon scattering, whose calculated rates are unsure once they are so high, the mean width would be 9.8%. The solution itself came to 1.03 W/(m K), as a mean over directions. That and the figures below may be far off, and count as no values. In our tests, crystals that were too anharmonic mostly came out at 0.4 to 0.9 times their measured conductivities, but CuI at 4 times. The force constants were fitted to the forces in 70 randomly displaced supercells, with Born charges found by perturbation theory with r²SCAN.", "By direction, the solution came to 1.00 W/(m K) along a, 1.04 along b and 1.05 along c.", "The heat capacity is 2.44 MJ/(m³ K). In displacements as large as classical thermal motion's, the cubic forces are 34% of the harmonic ones. The strongest bonds set that figure, which says little of a loosely held atom. Over all the modes, most of which carry little heat, the phonons' widths are on average 32.6% of their frequencies, and would be 9.8% without four-phonon scattering. Four-phonon collisions make 34% of the scattering of those that carry the heat.", "Half of the heat is carried by phonons below 231 cm⁻¹, and nine tenths below 330, in a spectrum that reaches 483. Half is carried by free paths of over 0.65 nm, in modes that hold 4.8% of the heat capacity. Half is carried by phonons that are faster than 2.7 km/s, and half by those that live longer than 0.20 ps. These medians follow whichever modes still carry the heat, so more scattering can raise them.", "By frequency, in steps of 50 cm⁻¹ from zero, the shares of the heat are 23, 7, 6, 8, 13, 20, 16 and 3%, with 4% above 400. By branch, counted from the lowest at each wavevector, the first 6 carry 14, 9, 5, 0, 0 and 0%, and the other 54 together 72%.", "These are the 8 modes with the largest shares of the heat on this mesh of 315 wavevectors, each with its number of equivalent wavevectors, its frequency, speed and lifetime, and their joint share: branch 1 at q = (1/7, 0, 0), ×2, 22 cm⁻¹, 2.9 km/s, 5.0 ps, 1.8%; branch 1 at q = (1/7, 1/5, 1/9), ×8, 32 cm⁻¹, 2.5 km/s, 2.2 ps, 1.8%; branch 1 at q = (0, 0, 1/9), ×2, 16 cm⁻¹, 2.6 km/s, 7.4 ps, 1.6%; branch 1 at q = (1/7, 0, 1/9), ×4, 25 cm⁻¹, 2.5 km/s, 3.6 ps, 1.5%; branch 2 at q = (0, 1/5, 0), ×2, 22 cm⁻¹, 2.8 km/s, 4.0 ps, 1.4%; branch 3 at q = (1/7, 0, 0), ×2, 42 cm⁻¹, 5.2 km/s, 1.2 ps, 1.4%; branch 1 at q = (0, 1/5, 0), ×2, 20 cm⁻¹, 2.6 km/s, 4.2 ps, 1.2%; branch 2 at q = (0, 0, 1/9), ×2, 20 cm⁻¹, 3.2 km/s, 3.5 ps, 1.1%. The modes nearest Γ also stand for the longer waves that the mesh misses, so their shares, and those of the lowest frequencies, depend on the mesh. The four-phonon rates are sampled at random, so the lifetime and share of a mode that is scattered mostly that way can be far off.", "It would be 30% higher without four-phonon scattering, the same with one isotope of each element, and the same by relaxation times, which treat every collision as resisting the flow. Tunnelling between modes gives 65% of it, or 0.67 W/(m K), which is left out of the shares of the heat above. Our own correction for the longest sound waves, which phono3py's mesh samples poorly, gives 3% of the conductivity. In grains of 100 nm, whose walls scatter every phonon, it is 1.02 W/(m K), or 99% as much. That includes 0.67 W/(m K) of tunnelling, which was calculated again with the walls' scattering added to the modes' widths. Of the heat in those grains, tunnelling aside, half is carried below 234 cm⁻¹ and nine tenths below 330, and the lowest three branches carry 26%. With tunnelling, the conductivity within such a grain is 0.99 W/(m K) along a, 1.03 along b and 1.04 along c. Tunnelling isn't calculated again for the mean values without four-phonon scattering and with one isotope of each element, but is held at 0.67 W/(m K).", "By the fitted force constants, the lowest optical mode at Γ is 62 cm⁻¹, with 89% of its kinetic energy on F (81% on F2) and 11% on K; and the lowest mode of the waves that double the cell, at q = (0, 1/2, 0), is 47 cm⁻¹, moving the atoms mostly along c, with 46% of its kinetic energy on F (36% on F2), 28% on K and 26% on Ca. A mode can be low because its atoms are heavy, so these shares needn't show which atom is held most loosely.", "At 600 K its phonons are strongly damped. Heat then also shifts their frequencies, which is left out, and can change the value by a third or more.", "A separate calculation of its harmonic spectrum, by frozen waves, found no imaginary mode at its own wavevectors.", "The remaining notes are on the crystal's structure and ground state.", "Learned potentials relaxed some other structures of this formula and put them higher, and DFT didn't calculate them, so one may still be lower."]}, "run_times": {"this_property": ["Drawing of randomly displaced supercells: 2 s on 4 vCPUs (AMD EPYC).", "r²SCAN single point, 52 runs: from 6 s (100 atoms, 2 k-points) to 20 s (100 atoms, 6 k-points) on 16 vCPUs (AMD EPYC), summing to 10 min.", "r²SCAN single point, 22 runs: from 17 s (80 atoms, 2 k-points) to 22 s (60 atoms, 4 k-points) on 4 vCPUs (AMD EPYC), summing to 7.5 min.", "r²SCAN DFPT permittivity and Born charges with their ground state (20 atoms, 36 k-points, further k-points of its own for the field's response): 13 s on 16 vCPUs (AMD EPYC).", "phono3py and FourPhonon, phonon Boltzmann transport with three-phonon scattering and randomly sampled four-phonon processes, after a fit of force constants to given forces (20 atoms, 315 three-phonon q-points): 5.7 min on 16 vCPUs (AMD EPYC).", "Together these used 4.8 vCPU-hours."]}}